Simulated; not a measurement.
{"formula": "NiGeIrO6", "space_group": "P-31c", "property": "refractive index and optical absorption", "method": {"name": "r²SCAN+U by independent particles, moved to HSE06's gap, without excitons, local fields, phonons or spin–orbit coupling", "program": "dft", "known_error": "We have no test on magnets, and in our tests on 54 other crystals with direct gaps over 1.2 eV, it missed the refractive index measured below the gap by 3% on average."}, "notes": ["Spin–orbit coupling, which is left out, may change the gap and this spectrum.", "The onsets share the error of HSE06's gap. In our tests on 44 magnetic insulators of 3d metals, HSE06 missed the measured gap, mostly an edge of absorption, by 0.7 eV on average, and was usually too wide.", "The remaining notes are on the crystal's structure and ground state.", "The magnetic orders were compared without spin–orbit coupling, which is strong on Ir, and can change which is lowest.", "r²SCAN+U can choose the wrong magnetic order, or give one to a crystal that really has none."], "caution": "Some of these results are doubtful; see the notes after them.", "values": {"refractive_index_at_long_wavelengths": 3.02, "electronic_permittivity": 9.12, "refractive_index_at_589_nm": 3.75, "refractive_index_at_589_nm_by_polarisation": {"across c": 3.92, "along c": 3.36}, "birefringence_at_long_wavelengths": 0.412, "birefringence_at_589_nm": 0.771, "abbe_number": null, "onset_of_direct_absorption_at_1_per_μm_eV": 1.48, "onset_above_band_gap_eV": 0.08, "onset_of_direct_absorption_at_10_per_μm_eV": 1.68, "direct_absorption_at_589_nm_per_μm": 45, "efficiency_of_an_ideal_solar_cell_0.5_μm_thick_by_direct_absorption_percent": 29.8}, "structure": {"cell": {"a": 4.97, "c": 8.664}, "sites": [["Ni", "2b", 0, 0, 0], ["Ge", "2c", "1/3", "2/3", 0.25], ["Ir", "2d", "2/3", "1/3", 0.25], ["O", "12i", 0.0059, 0.3547, 0.1323]], "relaxed_in": "r²SCAN+U (U = 2.4 eV on Ni)", "starting_structure": "a calculated one from the Alexandria database"}, "ground_state": {"method": "r²SCAN+U", "program": "dft", "energy_above_hull_meV_per_atom": 89, "magnetic_order": "antiferromagnetic"}, "notes_on_the_results": {"notes": ["Every transition is moved up by 1.02 eV, which makes the least direct gap 1.47 eV, as in HSE06. The band gap in HSE06 is 1.40 eV, and without phonons nothing is absorbed between the two.", "The transition across r²SCAN+U's least direct gap is weak: its Kane energy 2|p|²/m is 0.04 eV, as a mean over polarisations (0.05 across c and 0.00 along c). No transition at that point up to 3.0 eV higher has a mean Kane energy of 1 eV.", "The polarisations' onsets lie close together: their spread, from where one reaches 1 per μm to where all do, is 0.07 eV.", "Up to 8 eV, the mean ε₂, smoothed by 0.1 eV, has a peak of 15 at 2.1 eV.", "Light of 589 nm lies above the direct gap, so the index there is the real part of a complex one, which we haven't tested and which can change fast with the wavelength. The mean index doesn't rise from 656 nm to 486, where it is 4.32 and 2.30, so it has no Abbe number.", "Sunlight (AM1.5G) offers 32.8 mA/cm² above the band gap of 1.40 eV, of which a film 500 nm thick on a mirror, with no reflection at its front, absorbs 29.4 by direct transitions. With only the radiative loss of a perfect absorber with that gap, a film's efficiency would be 29.8%. That is as uncertain as the absorption near the edge.", "The shift exceeds the gap that it corrects, so the strength of the absorption near the edge is uncertain. Where that absorption is strong, the index is uncertain too, even at long wavelengths. In a magnet one shift for all transitions is crude, and those within an ion's own shell, which colour many such crystals, are missing. Its magnetic order, with its orbitals, has less symmetry than the given structure, and so adds to any difference between polarisations. Domains, or warmth, would average that part out. If p, d or f levels of Ir form a band edge, spin–orbit coupling mixes them, which can brighten a weak or forbidden transition, though not one that parity forbids.", "The order of its spins splits polarisations that the given structure makes alike, so the spread of the onsets is unsure, and the birefringence may owe something to that order.", "HSE06 can hold up moments and open a false gap in a compound of a 4d or 5d metal that is really a metal, as many ruthenates and molybdates are.", "The remaining notes are on the crystal's structure and ground state.", "The ground state's band edges weren't searched for again with spin–orbit coupling, so its gap with that may be too wide.", "The crystal has moments on Ir, which has no U, and in our tests on such compounds the gap in r²SCAN+U was typically a third of HSE06's."]}, "run_times": {"this_property": ["HSE06 single point with band energies (36 atoms, 24 k-points, bands at 6 k-points, spin-polarised): 2.0 min on 16 vCPUs (AMD EPYC).", "r²SCAN+U single point with independent-particle optics (36 atoms, 108 k-points, 299 bands, k·p interpolation between the k-points, spin-polarised): 2.6 min on 16 vCPUs (AMD EPYC).", "r²SCAN+U single point with independent-particle optics (36 atoms, 108 k-points, 1 k-point for the optics, 81 empty bands, spin-polarised): 59 s on 16 vCPUs (AMD EPYC).", "Together these used 89 vCPU-minutes."]}}